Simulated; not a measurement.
{"formula": "BaMn2PN", "space_group": "Cmcm", "property": "lattice thermal conductivity", "of": {"temperature_K": 300}, "method": {"name": "harmonic phonons by finite displacements in r²SCAN", "program": "Our DFT code for the forces and phonopy 4.13 for the interpolation, with our own scripts for the force constants and sums", "known_error": "In our tests of r²SCAN, 11 of 136 crystals with a measured structure had an imaginary mode, and in 7 crystals whose lowest mode was at 20i to 73i cm⁻¹, VASP's lay within 9 cm⁻¹ of it."}, "notes": ["Wavevectors q are in the reciprocal axes of the conventional cell. After ≡ comes the shortest equivalent one.", "The remaining notes are on the crystal's structure and ground state.", "r²SCAN can choose the wrong magnetic order, or give one to a crystal that really has none."], "caution": "The crystal's structure or ground state is in some doubt; see the notes after the results.", "values": {"conductivity_W_per_m_K": null}, "structure": {"cell": {"a": 5.493, "b": 12.582, "c": 5.423}, "sites": [["Ba", "4c", 0, 0.2471, 0.25], ["Mn", "8e", 0.2676, 0, 0], ["P", "4c", 0, 0.8856, 0.25], ["N", "4c", 0, 0.5633, 0.25]], "relaxed_in": "r²SCAN", "starting_structure": "a calculated one from the Alexandria database"}, "ground_state": {"method": "r²SCAN", "program": "our DFT code", "energy_above_hull_meV_per_atom": 24, "magnetic_order": "antiferromagnetic"}, "notes_on_the_results": {"notes": ["No conductivity was calculated, since the Boltzmann equation needs every phonon to be real.", "There are imaginary modes at 1 of the 6 wavevectors that were calculated. The lowest calculated mode is 24i cm⁻¹ at the zone-boundary point q = (1, 0, 0) ≡ (0, 1, 0). It has 54% of its kinetic energy on Mn and 27% on Ba, and moves the atoms mostly along c. N moves furthest. So the crystal would probably distort at 0 K, unless zero-point motion prevents it. Heat can make such a structure stable, which harmonic phonons can't show.", "The remaining notes are on the crystal's structure and ground state.", "Without a U, the gap in r²SCAN of a compound with moments on an open d shell can be several times too narrow."]}, "run_times": {"this_property": ["Our DFT code, r²SCAN single point, 43 runs (spin-polarised): from 13 s (10 atoms, 288 k-points) to 4.8 min (20 atoms, 144 k-points) on 16 vCPUs, summing to 64 min.", "Our DFT code, PBEsol+U single point, 3 runs (10 atoms, spin-polarised): from 18 s (75 k-points) to 43 s (256 k-points) on 4 vCPUs (Intel Xeon), summing to 93 s.", "Our DFT code, PBEsol+U relaxation (10 atoms, 120 k-points, spin-polarised, 6 steps): 7 s on 16 vCPUs (AMD EPYC).", "Our DFT code, PBEsol+U single point with band energies (10 atoms, 200 k-points, bands at 127 k-points, spin-polarised): 27 s on 16 vCPUs (Intel Xeon).", "Our DFT code, PBEsol+U single point with band energies, 2 runs (10 atoms, 200 k-points, spin-polarised): 32 s (bands at 23 k-points) and 32 s (bands at 10 k-points) on 4 vCPUs (Intel Xeon).", "Our DFT code, PBEsol+U DFPT permittivity and Born charges with their ground state (10 atoms, 120 k-points, further k-points of its own for the field's response, spin-polarised): 61 s on 16 vCPUs (AMD EPYC).", "phonopy, phonon spectrum and thermal properties from given force constants (10 atoms): 2 s on 4 vCPUs (AMD EPYC).", "phonopy, phonon density of states from given force constants (10 atoms): 2 s on 4 vCPUs (AMD EPYC).", "Together these used 18 vCPU-hours."]}}